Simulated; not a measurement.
{"series": "Exchange of NEt2 in In(NEt2)3 with a co-reactant, in the gas", "what_changes": "the co-reactant", "about": "These values are gathered from the members' own records, and the series may have further members that aren't given here. A pair of members is compared in the methods that have both. The methods disagree on it if two put it in opposite orders, each by more than any stated margin, and it's otherwise too close to tell if one is within that margin. Signs are counted likewise. A percentage is null where the mean size is within the margin. Agreement between methods doesn't show that they're right.", "quantities": [{"quantity": "the reaction's enthalpy at 298 K, in kJ/mol", "methods_and_checks": ["Single points, in Gaussian bases, on PBE0-D3(BJ) structures, with shared vibrational and spin–orbit terms. CCSD(T) is in a triple-zeta basis, with MP2's correction to quadruple zeta. A member may never have been made. The check that follows covers only the members that are marked as within it. On 30 measured exchange enthalpies (nearly all the mean, per ligand, of replacing all of a centre's halides, methyls or hydrides with HF or water), ωB97M-V is off by a mean of 5 kJ/mol (11%), and passes the marks that were set beforehand."], "members": [{"member": "HF, which leaves F on the centre and gives H–NEt2", "ωB97M-V": -67.0, "PBE0-D3(BJ)": -66.2, "r²SCAN-D4": -77.3, "ωB97M(2)": -66.6, "CCSD(T)": -57.9}, {"member": "NH3, which leaves NH2 on the centre and gives H–NEt2", "ωB97M-V": -0.8, "PBE0-D3(BJ)": -1.0, "r²SCAN-D4": -3.3, "ωB97M(2)": -0.4, "CCSD(T)": 1.4}, {"member": "H2O, which leaves OH on the centre and gives H–NEt2", "ωB97M-V": -24.1, "PBE0-D3(BJ)": -23.2, "r²SCAN-D4": -30.4, "ωB97M(2)": -25.8, "CCSD(T)": -20.8}, {"member": "H2S, which leaves SH on the centre and gives H–NEt2", "ωB97M-V": -83.1, "PBE0-D3(BJ)": -89.9, "r²SCAN-D4": -86.7, "ωB97M(2)": -84.3, "CCSD(T)": -81.2}], "agreement": {"margin": 4.0, "all methods": {"on_each_member's_sign": {"agree": 3, "disagree": 0, "too_close_to_tell": 1}, "on_each_pair's_order": {"agree": 6, "disagree": 0}}, "PBE0-D3(BJ) against ωB97M-V": {"on_each_member's_sign": {"agree": 3, "disagree": 0, "too_close_to_tell": 1}, "on_each_pair's_order": {"agree": 6, "disagree": 0}, "mean_difference": -1.33, "mean_absolute_difference_as_percent_of_the_mean_size": 5.0, "mean_absolute_difference_in_changes_between_members_as_percent_of_their_mean_size": 8.3}, "r²SCAN-D4 against ωB97M-V": {"on_each_member's_sign": {"agree": 3, "disagree": 0, "too_close_to_tell": 1}, "on_each_pair's_order": {"agree": 6, "disagree": 0}, "mean_difference": -5.68, "mean_absolute_difference_as_percent_of_the_mean_size": 13.0, "mean_absolute_difference_in_changes_between_members_as_percent_of_their_mean_size": 9.0}, "ωB97M(2) against ωB97M-V": {"on_each_member's_sign": {"agree": 3, "disagree": 0, "too_close_to_tell": 1}, "on_each_pair's_order": {"agree": 6, "disagree": 0}, "mean_difference": -0.525, "mean_absolute_difference_as_percent_of_the_mean_size": 2.1, "mean_absolute_difference_in_changes_between_members_as_percent_of_their_mean_size": 2.7}, "CCSD(T) against ωB97M-V": {"on_each_member's_sign": {"agree": 3, "disagree": 0, "too_close_to_tell": 1}, "on_each_pair's_order": {"agree": 6, "disagree": 0}, "mean_difference": 4.12, "mean_absolute_difference_as_percent_of_the_mean_size": 9.4, "mean_absolute_difference_in_changes_between_members_as_percent_of_their_mean_size": 7.8}}}, {"quantity": "the saddle point's enthalpy over the separate reactants at 298 K, in kJ/mol", "methods_and_checks": ["Single points, in Gaussian bases, on PBE0-D3(BJ) structures, with shared vibrational and spin–orbit terms. CCSD(T) is in a triple-zeta basis, with MP2's correction to quadruple zeta. A member may never have been made. The check that follows covers only the members that are marked as within it. A check on 9 measured activation energies (of β-hydride elimination from alkyls of B, Al and Ga, and of the decay of SiH4, Si2H6 and GeH4) missed its marks, as only 5 gave a saddle in PBE0. With ωB97M-V added for such saddles, 9 of the same cases give one, and ωB97M-V is off by a mean of 10 kJ/mol (6.3%), and most on Si2H6, whose saddle lies under its products. Its changes between like molecules are 83% off, and too few are clear for a verdict. Any complex of the two reactants isn't calculated here. Where a Lewis acid meets a base such as NH3 or H2O, the barrier from their complex can be higher by 100 kJ/mol or more."], "members": [{"member": "NH3, which leaves NH2 on the centre and gives H–NEt2", "note": "The saddle lies below the separate reactants, which first bind to each other. In enthalpy the saddle lies below the separate products, so parting those takes more than this barrier.", "ωB97M-V": -26.3, "PBE0-D3(BJ)": -33.4, "r²SCAN-D4": -36.3, "ωB97M(2)": -24.2}, {"member": "H2O, which leaves OH on the centre and gives H–NEt2", "note": "The saddle lies below the separate reactants, which first bind to each other. In enthalpy the saddle lies below the separate products, so parting those takes more than this barrier.", "ωB97M-V": -53.2, "PBE0-D3(BJ)": -55.0, "r²SCAN-D4": -63.7, "ωB97M(2)": -50.5}, {"member": "H2S, which leaves SH on the centre and gives H–NEt2", "note": "PBE0-D3(BJ) gave no saddle here that could be followed down to both sides, so for this barrier the structures and vibrations of the saddle and the reactants are ωB97M-V's. The saddle lies below the separate reactants, which first bind to each other.", "ωB97M-V": -28.5, "PBE0-D3(BJ)": -38.2, "r²SCAN-D4": -41.0, "ωB97M(2)": -27.2}], "agreement": {"margin": 4.0, "all methods": {"on_each_member's_sign": {"agree": 3, "disagree": 0}, "on_each_pair's_order": {"agree": 2, "disagree": 0, "too_close_to_tell": 1}}, "PBE0-D3(BJ) against ωB97M-V": {"on_each_member's_sign": {"agree": 3, "disagree": 0}, "on_each_pair's_order": {"agree": 2, "disagree": 0, "too_close_to_tell": 1}, "mean_difference": -6.2, "mean_absolute_difference_as_percent_of_the_mean_size": 17.2, "mean_absolute_difference_in_changes_between_members_as_percent_of_their_mean_size": 29.4}, "r²SCAN-D4 against ωB97M-V": {"on_each_member's_sign": {"agree": 3, "disagree": 0}, "on_each_pair's_order": {"agree": 2, "disagree": 0, "too_close_to_tell": 1}, "mean_difference": -11.0, "mean_absolute_difference_as_percent_of_the_mean_size": 30.6, "mean_absolute_difference_in_changes_between_members_as_percent_of_their_mean_size": 9.3}, "ωB97M(2) against ωB97M-V": {"on_each_member's_sign": {"agree": 3, "disagree": 0}, "on_each_pair's_order": {"agree": 2, "disagree": 0, "too_close_to_tell": 1}, "mean_difference": 2.03, "mean_absolute_difference_as_percent_of_the_mean_size": 5.6, "mean_absolute_difference_in_changes_between_members_as_percent_of_their_mean_size": 5.2}}}]}